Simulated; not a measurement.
{"formula": "Ti3VMo", "space_group": "C2/m", "property": "relaxed structure and formation energy", "method": {"name": "r²SCAN", "program": "dft", "known_error": "On magnetic metals in our tests, it missed measured formation enthalpies by 0.08 eV per atom and volumes by 2% on average. Its competing phases and elements may have used any of our builds. Put on one zero, their energies agreed within 0.13 meV per atom in nine of ten, but about one magnetic run in fifty ended in another state."}, "notes": ["A learned potential took the relaxation's first steps, and DFT finished it. No distortion of lower symmetry was looked for, except any that an order of spins or orbitals brings, so the crystal may be unstable against one.", "The hull is built from a list of measured and predicted phases of these elements, in the same method. Most of those were relaxed by a learned potential and then loosely by DFT, which in a few left the potential's cell as it was.", "In our tests the cohesive energies of 22 transition metals missed by 0.4 eV per atom on average, and a compound carries its elements' errors in proportion.", "The states at the Fermi level are averaged over about 0.1 eV.", "A label such as Ti1 counts that element's sites, in the structure's order.", "The formation energy is relative to ω-Ti (lower in r²SCAN than its usual form), bcc V and bcc Mo.", "r²SCAN can give a metal moments that are too large, or that the real one lacks, and can choose the wrong order."], "caution": "Some of these results are doubtful; see the notes after them.", "values": {"formation_energy_eV_per_atom": -0.002, "energy_above_hull_meV_per_atom": 56, "cohesive_energy_eV_per_atom": 4.87, "band_gap_eV": 0.0, "states_at_fermi_level_per_eV_per_atom": 1.11, "unenhanced_sommerfeld_coefficient_mJ_per_K2_per_mol_of_atoms": 2.61, "density_g_per_cm3": 5.99, "volume_Å3_per_atom": 16.11, "magnetic_order": "antiferromagnetic", "kind_of_order_is_decided_in_this_method": true, "net_moment_μB_per_formula_unit": 0.0, "dimensions_of_bonding": 3, "is_polar": false, "nearest_neighbours_Å": {"Ti–Mo": 2.63, "V–Mo": 2.67, "Ti–V": 2.73}, "neighbours": {"Ti1": "5 V (1 at 2.73, 2 at 2.79 and 2 at 3.20 Å), 7 Ti at 2.73 to 3.22 Å and 2 Mo at 2.84 and 3.18 Å", "Ti2": "4 Mo (1 at 2.63 and 3 at 3.23 Å), 6 Ti at 2.73 to 2.84 Å and 4 V (1 at 2.75, 2 at 3.11 and 1 at 3.29 Å)", "Ti3": "5 Mo (1 at 2.67, 2 at 2.74 and 2 at 3.24 Å), 7 Ti at 2.75 to 3.22 Å and 2 V at 2.87 and 3.10 Å", "V": "2 Mo at 2.67 Å, 11 Ti at 2.73 to 3.29 Å and 1 V at 2.94 Å", "Mo": "11 Ti at 2.63 to 3.24 Å, 2 V at 2.67 Å and 1 Mo at 2.90 Å"}, "lowest_mixture_of_other_formulas": [{"formula": "Ti", "share_of_atoms": 0.467}, {"formula": "V3Mo2", "space_group": "R-3m", "share_of_atoms": 0.333, "formation_energy_eV_per_atom": -0.121, "structure_is_by_analogy": true}, {"formula": "Ti2Mo", "space_group": "C2/m", "share_of_atoms": 0.2, "formation_energy_eV_per_atom": -0.087, "structure_is_by_analogy": true}], "energy_above_that_mixture_meV_per_atom": 56}, "structure": {"cell": {"a": 9.488, "b": 4.436, "c": 8.024, "beta": 107.42}, "sites": [["Ti", "4i", 0.154, 0, 0.0492], ["Ti", "4i", 0.2412, 0, 0.7532], ["Ti", "4i", 0.3443, 0, 0.4559], ["V", "4i", 0.4552, 0, 0.16], ["Mo", "4i", 0.0495, 0, 0.3459]], "relaxed_in": "r²SCAN", "before_relaxation": {"source": "a calculated one from the Alexandria database", "space_group": "C2/m", "cell": {"a": 9.345, "b": 4.492, "c": 7.895, "beta": 106.52}, "sites": [["Ti", "4i", 0.1504, 0, 0.0565], ["Ti", "4i", 0.236, 0, 0.7578], ["Ti", "4i", 0.3439, 0, 0.4541], ["V", "4i", 0.4582, 0, 0.1562], ["Mo", "4i", 0.0497, 0, 0.3489]]}}, "notes_on_the_results": {"notes": ["Another structure of this formula, one from Alexandria in space group P2_1/m, lies 48 meV per atom below the crystal. That structure has a formation energy of −0.050 eV per atom and 16.2 Å³ per atom, and is listed with 10 atoms in its primitive cell. On its own mesh of k-points, that structure's gap is zero in r²SCAN."]}, "run_times": {"relaxation_and_ground_state": ["The learned potential PET-OMat, first guess at the structure, which DFT may not use (10 atoms): 7 s on 4 vCPUs (Intel Xeon).", "r²SCAN single point (10 atoms, 64 k-points, spin-polarised): 5.6 min on 4 vCPUs (Intel Xeon).", "r²SCAN single point, 3 runs (10 atoms, spin-polarised, light settings): from 84 s to 4.3 min (both of those: 240 k-points) on 16 vCPUs, summing to 9.4 min.", "r²SCAN relaxation, 4 runs (spin-polarised): from 35 s (10 atoms, 240 k-points, 11 steps) to 3.0 min (20 atoms, 120 k-points, 10 steps) on 16 vCPUs (Intel Xeon), summing to 6.1 min.", "r²SCAN single point (10 atoms, 200 k-points, light settings): 18 s on 4 vCPUs (Intel Xeon).", "r²SCAN single point, 62 runs (spin-polarised): from 5 s (10 atoms, 200 k-points, light settings) to 2.3 min (20 atoms, 120 k-points, light settings) on 16 vCPUs, summing to 36 min.", "r²SCAN single point with band energies (20 atoms, 288 k-points, bands at 214 k-points, spin-polarised): 67 s on 16 vCPUs (AMD EPYC).", "Together these used 14 vCPU-hours."]}}